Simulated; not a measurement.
{"formula": "CdBeSe2", "space_group": "I-42d", "property": "effective masses", "method": {"name": "r²SCAN without spin–orbit coupling or phonons, as the bare bands' conductivity masses, averaged over each edge's carriers at 300 K", "program": "The DFT code and BoltzTraP2 26.3.1", "known_error": "In our tests against HSE06 with spin–orbit coupling, r²SCAN's mean masses were 8% off for the electrons of 12 semiconductors and 13% off for the holes of nine, which were mostly too light."}, "notes": ["A carrier's mass is the harmonic mean over directions.", "The distance to the next band is the least at one k-point, among the states within 0.1 eV of the edge.", "The remaining notes are on the crystal's structure and ground state.", "The gap in r²SCAN is typically 20 to 30% too narrow, by our tests."], "values": {"electron_mass_mₑ": 0.2, "electron_masses_by_direction_mₑ": {"in the ab plane": 0.19, "along c": 0.22}, "electron_density_of_states_mass_mₑ": 0.19, "effective_density_of_conduction_states_at_300_K_per_cm3": 2.1e+18, "conduction_bottom_at": "Γ", "distance_to_the_next_conduction_band_eV": 0.71, "hole_mass_mₑ": 0.71, "hole_masses_by_direction_mₑ": {"in the ab plane": 0.75, "along c": 0.64}, "hole_density_of_states_mass_mₑ": 0.84, "effective_density_of_valence_states_at_300_K_per_cm3": 1.9e+19, "valence_top_at": "Γ", "distance_to_the_next_valence_band_eV": 0.03}, "structure": {"cell": {"a": 5.731, "c": 10.8}, "sites": [["Cd", "4a", 0, 0, 0], ["Be", "4b", 0, 0, 0.5], ["Se", "8d", 0.3088, 0.25, 0.125]], "relaxed_in": "r²SCAN", "starting_structure": "a calculated one from the Alexandria database"}, "ground_state": {"method": "r²SCAN", "program": "dft", "energy_above_hull_meV_per_atom": 29, "magnetic_order": "none"}, "run_times": {"this_property": ["r²SCAN single point with band energies, 2 runs (8 atoms, 75 k-points): 10 s (bands at 38 k-points) and 20 s (bands at 144 k-points) on 4 vCPUs (AMD EPYC).", "r²SCAN single point with band energies, 4 runs (8 atoms, 75 k-points): from 9 s (bands at 227 k-points) to 14 s (bands at 229 k-points) on 16 vCPUs (AMD EPYC), summing to 46 s.", "BoltzTraP2, band interpolation and Boltzmann transport (8 atoms, 4 bands, 614 irreducible k-points): 21 s on 4 vCPUs (AMD EPYC).", "Together these used 16 vCPU-minutes."]}}